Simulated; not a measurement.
{"formula": "La3In2Al2", "space_group": "C2/m", "property": "orbital make-up of the electronic states", "method": {"name": "r²SCAN, with Löwdin's projections of the states", "program": "our DFT code", "known_error": "In our tests on 61 crystals, our DFT code and VASP agreed within 0.05 eV on a centre and 1 point on a share nine times in ten, but another choice of orbitals often changes a share by 10 to 60% of itself, and typically moves a centre by 0.1 eV, or by 0.3 for an early metal's d and 0.7 for a metal's p."}, "notes": ["Our DFT code projects the states on free atoms' orbitals, made orthogonal by Löwdin's method, and our own script averages over energy, so counts and shares are approximate.", "A shell's centre is the mean energy of the middle 80% of its filled states, over all its element's atoms, and its marks are the means around their 10% and 90% points. Its count includes its share of the bonds, so a formally empty shell has one too.", "Energies are from the Fermi level, and states are counted down to −12 eV, or −17 for La 5d, In 5s, In 5p and Al 3p. A shell may have gaps between its marks, so its centre is a mean and needn't be a level. Weight in a distant band can pull a mark far out, and the centre too.", "Densities of states are of both spins, and are converged to about 5%, except beside narrow peaks and in dips. Those at the Fermi level are averaged over about 0.1 eV, so beside a steep edge they take in its tail.", "The rest of the states lies in shells that aren't named, such as most elements' outer s, or in no orbital, as between the atoms. Most metals' empty p shells aren't projected on, so their neighbours' counts and shares take in part of that weight.", "The d shell of La is wide enough to take in part of the neighbours' states, so its weight in the filled states and at the Fermi level can be too high.", "The f shell of La is empty in the free atom, so its count is mixed in from other states, and its weight in the filled states and at the Fermi level depends much on the projection.", "These states are calculated without spin–orbit coupling, which would split In 5p."], "caution": "The crystal's structure or ground state is in some doubt; see the notes after the results.", "structure": {"cell": {"a": 12.096, "b": 4.382, "c": 8.594, "beta": 113.8}, "sites": [["La", "2a", 0, 0, 0], ["La", "4i", 0.1906, 0, 0.6455], ["In", "4i", 0.4716, 0, 0.6674], ["Al", "4i", 0.3078, 0, 0.061]], "relaxed_in": "r²SCAN", "starting_structure": "a calculated one from the Alexandria database"}, "values": {"filled_shells": {"La 5d": {"electrons_per_atom": 2.1, "centre_eV": -1.42, "lower_mark_eV": -5.1, "upper_mark_eV": -0.2}, "La 4f": {"electrons_per_atom": 0.1, "centre_eV": -1.1, "lower_mark_eV": -3.7, "upper_mark_eV": -0.2}, "In 5s": {"electrons_per_atom": 1.2, "centre_eV": -5.36, "lower_mark_eV": -6.7, "upper_mark_eV": -2.8}, "In 5p": {"electrons_per_atom": 2.1, "centre_eV": -1.44, "lower_mark_eV": -4.1, "upper_mark_eV": -0.4}, "Al 3p": {"electrons_per_atom": 2.2, "centre_eV": -2.01, "lower_mark_eV": -5.5, "upper_mark_eV": -0.5}}, "states_at_the_fermi_level_per_eV_per_atom": 0.7, "mean_states_per_eV_per_atom_in_ranges_from_the_fermi_level": {"−1.5 to 0 eV": 0.9, "−0.3 to 0 eV": 0.81, "0 to 0.3 eV": 0.82, "0 to 1.5 eV": 0.71}, "shares_at_the_fermi_level_percent": {"La 5d": 62, "In 5p": 18, "Al 3p": 11, "La 4f": 4, "In 5s": 1, "the rest": 5}, "states_at_the_fermi_level_per_eV_per_atom_of_its_element": {"La 5d": 1.01, "La 4f": 0.065, "In 5s": 0.018, "In 5p": 0.43, "Al 3p": 0.27}}, "ground_state": {"method": "r²SCAN", "program": "our DFT code", "energy_above_hull_meV_per_atom": 53, "magnetic_order": "ferromagnetic"}, "notes_on_the_results": {"notes": ["Within 1.5 eV of the Fermi level the density of states, per eV and atom and averaged over about 0.1 eV, is highest (1.23) at the upper end of that range. Within 1.5 eV of the Fermi level it is lowest (0.40) at +0.95 eV.", "The remaining notes are on the crystal's structure and ground state.", "DFT often gives a metal weak moments that the real one lacks, so this one's may not be real."]}, "run_times": {"this_property": ["Our DFT code, r²SCAN single point with density of states (7 atoms, 9×9×9 k-mesh, 16×16×16 k-mesh for the density of states, spin-polarised): 2.7 min on 16 vCPUs (AMD EPYC)."]}}